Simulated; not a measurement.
{"title": "Dissociative adsorption, on bare Cu(100): MoO₂Cl₂ dissociates at its bond to Cl", "sort": "dissociative adsorption", "process": "Steps of this sort occur in chemical vapour and atomic layer deposition. These molecules and this surface are one of many combinations that were calculated for comparison, and need not be a working process.", "equation": "MoO₂Cl₂ → MoO₂Cl* + Cl*", "notation": "A star marks what is bound to the surface.", "surface": "bare Cu(100)", "molecules": ["MoO₂Cl₂, dichlorodioxomolybdenum"], "series": [{"series": "on several surfaces: MoO₂Cl₂ dissociates at its bond to Cl", "what_changes": "the surface", "here": "bare Cu(100)"}, {"series": "on bare Cu(100): a precursor of Mo dissociates at its bond to Cl", "what_changes": "the rest of the precursor", "here": "MoO₂Cl₂"}], "method": {"slab": "The slab was cut from the bulk crystal, with 4 atomic layers. The lowest 2 are held at the bulk's places. The cell has r²SCAN+rVV10's own lattice constants. For this record DFT relaxed all but the 32 held atoms of the slab's 64 (Cu₆₄), in a periodic cell of 10.07 by 10.07 Å at 90° (1.01 nm²) that is 25 Å high.", "dft": "Plane-wave PAW DFT in our DFT code, with a cutoff of 540 eV (around which the plane waves fade out), a 4×4 mesh of k-points shifted from Γ by 0.5 and 0.5 of a step, Gaussian smearing of 0.2 eV and a dipole correction. Each gas is one molecule in a box, at the same cutoff. Structures were converged on r²SCAN+rVV10's own forces, to 0.03 eV/Å unless a doubt says otherwise, by our optimiser, in which a learned potential only chooses the next point. Each energy is then a single point with a search for lower electronic states, magnetic ones included. The values in rev-vdW-DF2 and RPBE are such single points on r²SCAN+rVV10's structures, and not those methods' own minima or saddles. RPBE has no dispersion term, so can put a state that dispersion binds, as it does a large adsorbed molecule, far too high.", "search": "Paths were searched with the potential PET-MAD (PET-MAD-S 1.6, learned from r²SCAN without spin), with D3(BJ) added. From 8 choices of reacting atoms it relaxed 160 poses with the bonds half made, tried to climb from 32 of them to saddles, and drove the bonds from 20 other starts, and found 13 paths, repeats included. The choices were of these sorts: over one Cu atom; with the molecule's Mo brought to a Cu atom bonded to eight Cu, and its Cl to a Cu atom bonded to eight Cu; with only the ligand brought to a Cu atom bonded to eight Cu. A second learned potential made 192 further searches for saddles and relaxed 200 poses of the adsorbed gas. The path that is given began as the second potential's proposal. 3 of the lowest paths were then tried in DFT. The record gives one that runs downhill from the gas if there is one, and otherwise the lowest, preferring those without side reactions. Each saddle has a negative curvature in DFT, and was followed down on both sides. A lower path, or another reaction altogether, may exist. Any barrier between the gas and the path's start wasn't searched for in DFT.", "zero_point_terms": "They are harmonic, from the vibrations of 6 atoms at and around the reacting bonds, with all the others held. Each is for r²SCAN+rVV10's own states, and needn't suit a method whose value is between others.", "warnings": "The optimiser's points go through the program's interface for dynamics, which can warn of a trajectory's energy whenever the search jumps to an unrelated structure. A real change of electronic state at a given structure shows against its single point, and is then listed as a doubt."}, "known_errors": ["This sort of step missed our check against measurements. Against 10 barriers from the gas to the dissociation of H₂, CH₄ and NH₃ on elemental metals, derived from experiments, r²SCAN+rVV10 was off by 0.34 eV on average (55% of their mean size), and too low in 9. Of 24 differences over 0.3 eV between those cases, r²SCAN+rVV10 had the right sign in 24, and was off by 0.26 eV (35%) on average. Most of the references are for a rigid face, where ours relaxes. That of H₂ on Ru is on the way in from the gas, where ours is a later saddle. No precursor was checked.", "In 97 random steps of this kind, searched with one potential, a second search with twice the tries found a path more than 0.1 eV lower, or one with no barrier, in 16, where barriers averaged 0.9 eV. Three slower ones hadn't ended, and neither search can find a mechanism that wasn't among its routes.", "On our structures, mostly of non-metals, VASP's single points repeated 133 of r²SCAN+rVV10's barriers to 0.008 eV on average (1% of their mean size), and 159 reaction energies to 0.012 eV (1%). A finer k-mesh moved such values by under 0.01 eV on average (under 1%), and by 0.17 eV at most.", "Energies are electronic ones, extrapolated to no smearing, with no zero-point, thermal or entropy terms and no spin–orbit coupling. They hold for this slab and coverage, and the slab's size wasn't varied for this case."], "reacting_bonds": {"site_and_mechanism": "with only the ligand brought to a Cu atom bonded to eight Cu", "bonds_to_break": ["Mo65–Cl68"], "pairs_that_the_search_drew_together": ["Cl68–Cu64"]}, "outcome": "One saddle was found on the path.", "values": [{"quantity": "barrier", "definition": "The energy of the saddle less that of the adsorbed complex. The path itself starts 0.10 eV above the latter, and no barrier between those two was calculated.", "eV": {"r²SCAN+rVV10": 0.12, "rev-vdW-DF2": 0.1, "RPBE": 0.15}, "agreement": "The slab's 2 methods with dispersion span 0.02 eV, or 17% of r²SCAN+rVV10's value.", "zero_point_term_to_add_eV": {"r²SCAN+rVV10": -0.01}}, {"quantity": "saddle's energy from the gas", "definition": "The energy of the saddle less that of the reactants apart. It's negative where the saddle lies below the gas's level.", "eV": {"r²SCAN+rVV10": -1.98, "rev-vdW-DF2": -1.3, "RPBE": 0.18}, "agreement": "The slab's 2 methods with dispersion agree on the sign, and span 0.68 eV, or 34% of r²SCAN+rVV10's value. RPBE, without dispersion, has the opposite sign to r²SCAN+rVV10.", "zero_point_term_to_add_eV": {"r²SCAN+rVV10": -0.01}}, {"quantity": "reverse barrier", "definition": "The energy of the saddle less that of the path's end.", "eV": {"r²SCAN+rVV10": 0.2, "rev-vdW-DF2": 0.15, "RPBE": 0.15}, "agreement": "The slab's 2 methods with dispersion span 0.05 eV, or 25% of r²SCAN+rVV10's value.", "zero_point_term_to_add_eV": {"r²SCAN+rVV10": 0.0}}, {"quantity": "adsorption energy", "definition": "The energy of the adsorbed complex less that of the reactants apart. It's negative where the gas binds, before it reacts. Only places near the reacting sites were searched.", "eV": {"r²SCAN+rVV10": -2.1, "rev-vdW-DF2": -1.4, "RPBE": 0.03}, "agreement": "The slab's 2 methods with dispersion agree on the sign, and span 0.70 eV, or 33% of r²SCAN+rVV10's value.", "zero_point_term_to_add_eV": {"r²SCAN+rVV10": 0.0}}, {"quantity": "reaction energy", "definition": "The energy of the path's end less that of the reactants apart. It's negative where the step releases energy. The product is the minimum in which this path ends, and may not be the lowest.", "eV": {"r²SCAN+rVV10": -2.18, "rev-vdW-DF2": -1.45, "RPBE": 0.02}, "agreement": "The slab's 2 methods with dispersion agree on the sign, and span 0.73 eV, or 33% of r²SCAN+rVV10's value.", "zero_point_term_to_add_eV": {"r²SCAN+rVV10": -0.01}}, {"quantity": "reaction energy to the lowest product found", "definition": "The same equation's energy, to the lowest product of a separate search over sites and conformers, which a learned potential proposed and DFT relaxed. No path to that product was calculated. This case's series take this value. Its route or site, before it relaxed: with the molecule's Mo brought to a Cu atom bonded to eight Cu, and its Cl to a Cu atom bonded to eight Cu. In it Mo65 is bonded to O67, O66, Cl69, Cu52, Cu64, Cu51 and Cu63; Cl68 is bonded to Cu50, Cu62, Cu61 and Cu49.", "eV": {"r²SCAN+rVV10": -2.49, "rev-vdW-DF2": -1.7, "RPBE": -0.27}, "agreement": "The slab's 2 methods with dispersion agree on the sign, and span 0.79 eV, or 32% of r²SCAN+rVV10's value. RPBE, without dispersion, has the same sign as r²SCAN+rVV10."}], "rate_constants": {"about": "log₁₀ of rates in s⁻¹ over one saddle at one site, by harmonic transition-state theory. Each takes its method's energies, and r²SCAN+rVV10's quantum vibrations of the atoms that the zero-point terms cover, with those under 50 cm⁻¹ raised to that. The spread is that of the methods with dispersion. It isn't the whole error, since tunnelling, other paths, anharmonic motion and the other atoms' entropy are left out. None is given where a barrier is too low for the theory, or from a molecule that the method binds by under 3kT. They haven't been checked against measurements, and aren't rates of growth or etching.", "tables": [{"of": "From the adsorbed complex over the saddle. The molecule can desorb instead, so this doesn't rank gases by how readily they react.", "rates": [{"celsius": 100, "log10_per_second": {"r²SCAN+rVV10": 11.0, "rev-vdW-DF2": 11.3, "RPBE": null}, "spread_in_decades": 0.3}, {"celsius": 200, "log10_per_second": {"r²SCAN+rVV10": 11.3, "rev-vdW-DF2": 11.6, "RPBE": null}, "spread_in_decades": 0.3}, {"celsius": 300, "log10_per_second": {"r²SCAN+rVV10": 11.6, "rev-vdW-DF2": 11.7, "RPBE": null}, "spread_in_decades": 0.1}, {"celsius": 400, "log10_per_second": {"r²SCAN+rVV10": 11.7, "rev-vdW-DF2": 11.9, "RPBE": null}, "spread_in_decades": 0.2}]}, {"of": "Backwards from the path's end over the saddle.", "rates": [{"celsius": 100, "log10_per_second": {"r²SCAN+rVV10": 9.5, "rev-vdW-DF2": 10.2, "RPBE": 10.2}, "spread_in_decades": 0.7}, {"celsius": 200, "log10_per_second": {"r²SCAN+rVV10": 10.1, "rev-vdW-DF2": 10.7, "RPBE": 10.6}, "spread_in_decades": 0.6}, {"celsius": 300, "log10_per_second": {"r²SCAN+rVV10": 10.5, "rev-vdW-DF2": 11.0, "RPBE": 10.9}, "spread_in_decades": 0.5}, {"celsius": 400, "log10_per_second": {"r²SCAN+rVV10": 10.8, "rev-vdW-DF2": 11.1, "RPBE": 11.1}, "spread_in_decades": 0.3}]}]}, "notes": ["In the potential, 13 of the 13 paths that were found reached the product with no saddle."], "states": {"about": "All of these are r²SCAN+rVV10's, unless a key names another method. An atom's number is its place in the cell, and a bonded neighbour is any atom within about 1.3 times the sum of the covalent radii, which at a saddle can be a mere contact. Energies count from the surface before the step, with any arriving gas far away. An imaginary wavenumber is from DFT's curvature along a direction that the optimiser's model gave, so its size is a lower limit. Where a molecule has no bound empty level, its LUMO is a state of its box. A d band's centre is taken from 10 eV below the Fermi level to 5 eV above. The dipole is the whole cell's, and is positive where its positive end is on top.", "in_order": [{"state": "the surface before the step", "is": "a minimum", "bonded_neighbours_Å": {"Cu64": "8 Cu at 2.49 to 2.52"}, "bader_charges_e": {"Cu64": -0.02}, "work_function_eV": 4.66, "d_band_centres_from_the_fermi_level_eV": {"Cu64": -2.52}, "dipole_e_Å": 0.01}, {"state": "the arriving gas", "is": "a molecule of MoO₂Cl₂", "lengths_Å": {"Mo65–Cl68": 2.25}, "bonded_neighbours_Å": {"Mo65": "O66 1.68, O67 1.68, Cl69 2.25, Cl68 2.25", "Cl68": "Mo65 2.25"}, "bader_charges_e": {"Mo65": 2.46, "Cl68": -0.48}, "homo_lumo_gap_eV": {"r²SCAN+rVV10": 4.18}}, {"state": "the adsorbed complex", "is": "a minimum off the path, the lowest that was found with the gas whole, which may lie at another site", "energy_eV": -2.1, "lengths_Å": {"Mo65–Cl68": 2.27, "Mo65–Cu52": 2.55, "Cl69–Cu49": 2.33}, "bonded_neighbours_Å": {"Cu49": "Cl69 2.33, 8 Cu at 2.48 to 2.58", "Cu52": "8 Cu at 2.47 to 2.66, Cl69 2.48, Mo65 2.55", "Mo65": "O66 1.73, O67 1.78, Cl68 2.27, Cl69 2.64, Cu52 2.55, Cu64 2.77, Cu51 2.81, Cu63 3.08", "Cl68": "Mo65 2.27", "Cl69": "Cu49 2.33, Cu52 2.48, Mo65 2.64"}, "bader_charges_e": {"Cu49": 0.16, "Cu52": 0.01, "Mo65": 1.98, "Cl68": -0.51, "Cl69": -0.58, "sum over the atoms from the gas": -0.97}, "work_function_eV": 5.15, "dipole_e_Å": -0.29, "other_bonds_since_the_reactants": "Cu49–Cl69, Cu51–Mo65, Cu51–O67, Cu52–Mo65, Cu52–Cl69, Cu63–Mo65, Cu63–O67, Cu64–Mo65 and 1 more formed"}, {"state": "the path's start", "is": "a minimum", "energy_eV": -2.0, "lengths_Å": {"Mo65–Cl68": 2.69, "Cl68–Cu64": 2.29}, "other_bonds_since_the_reactants": "Cu51–Mo65, Cu51–Cl69, Cu52–Mo65, Cu52–Cl68, Cu55–O67, Cu56–Mo65 and Cu56–O67 formed"}, {"state": "the saddle", "is": "a saddle", "energy_eV": -1.98, "lengths_Å": {"Mo65–Cl68": 2.92, "Cl68–Cu64": 2.27}, "imaginary_wavenumber_per_cm": 60, "bonded_neighbours_Å": {"Cu64": "Cl68 2.27, 8 Cu at 2.46 to 2.60", "Mo65": "O66 1.68, O67 1.79, Cl69 2.35, Cl68 2.92, Cu52 2.53, Cu56 2.68, Cu51 2.99", "Cl68": "Cu64 2.27, Cu52 2.49, Mo65 2.92"}, "bader_charges_e": {"Cu64": 0.17, "Mo65": 1.93, "Cl68": -0.57, "sum over the atoms from the gas": -0.97}, "work_function_eV": 5.11, "dipole_e_Å": -0.28, "other_bonds_since_the_reactants": "Cu51–Mo65, Cu51–Cl69, Cu52–Mo65, Cu52–Cl68, Cu55–O67, Cu56–Mo65 and Cu56–O67 formed"}, {"state": "the path's end", "is": "a minimum", "energy_eV": -2.18, "lengths_Å": {"Mo65–Cl68": 3.77, "Cl68–Cu64": 2.42}, "bonded_neighbours_Å": {"Cu64": "Cl68 2.42, 8 Cu at 2.50 to 2.62", "Mo65": "O66 1.68, O67 1.80, Cl69 2.33, Cu52 2.52, Cu56 2.73, Cu51 2.78, Cu55 2.96", "Cl68": "Cu61 2.26, Cu64 2.42, Cu49 2.49"}, "bader_charges_e": {"Cu64": 0.15, "Mo65": 1.84, "Cl68": -0.55, "sum over the atoms from the gas": -1.07}, "work_function_eV": 5.08, "dipole_e_Å": -0.25, "other_bonds_since_the_reactants": "Cu49–Cl68, Cu51–Mo65, Cu51–Cl69, Cu52–Mo65, Cu55–Mo65, Cu55–O67, Cu56–Mo65, Cu56–O67 and 1 more formed"}]}, "structures": {"about": "Positions in Å of the reacting groups and the atoms that hold them, with the vacuum along +z. The slab is periodic in its plane, so two bonded atoms may be printed a cell apart. The minima and saddles are r²SCAN+rVV10's.", "the path's start": "Cu49 5.06 5.08 11.30; Cu51 4.98 -0.04 11.40; Cu52 5.04 2.60 11.37; Cu55 7.61 -0.06 11.40; Cu56 7.56 2.56 11.41; Cu61 2.52 5.06 11.30; Cu64 2.47 2.50 11.38; Mo65 6.05 1.78 13.54; O66 6.23 2.93 14.74; O67 7.65 1.20 12.96; Cl68 3.52 2.68 13.40; Cl69 4.99 -0.32 13.78", "the saddle": "Cu49 5.07 5.09 11.31; Cu51 4.97 -0.02 11.42; Cu52 5.06 2.60 11.36; Cu55 7.60 -0.06 11.40; Cu56 7.57 2.56 11.39; Cu61 2.52 5.04 11.33; Cu64 2.46 2.47 11.36; Mo65 6.12 1.79 13.51; O66 6.24 2.99 14.67; O67 7.72 1.17 13.00; Cl68 3.53 3.12 13.26; Cl69 4.82 -0.14 13.81", "the path's end": "Cu49 5.02 5.02 11.39; Cu51 4.96 -0.04 11.42; Cu52 5.09 2.47 11.39; Cu55 7.63 -0.07 11.37; Cu56 7.61 2.56 11.41; Cu61 2.41 5.14 11.36; Cu64 2.54 2.52 11.38; Mo65 6.15 1.46 13.44; O66 5.84 2.65 14.58; O67 7.87 1.21 12.95; Cl68 3.43 4.04 13.04; Cl69 5.00 -0.54 13.82"}, "run_times": ["search for the step's paths with the learned potential PET-MAD and D3(BJ) (69 atoms): 1,004 s on 16 vCPUs (Intel Xeon).", "first guesses at the step's saddles with the learned potential PET-MAD and D3(BJ) (69 atoms): 229 s on 16 vCPUs (Intel Xeon).", "searches for saddles and their ends with a learned potential, and not DFT, 3 runs (69 atoms): 35 to 130 s each on one shared H100.", "turning groups about their bonds, with no energies: 1 s on 4 vCPUs (Intel Xeon).", "relaxations with a learned potential, and not DFT, 2 runs (69 atoms): 22 to 41 s each on one shared H100.", "checks of the proposed structures with the learned potential PET-MAD and D3(BJ), 2 runs (69 atoms): 25 to 84 s each on 8 vCPUs (AMD EPYC).", "r²SCAN+rVV10 relaxation in our DFT code, with the learned potential PET-MAD choosing the steps, 8 runs (64 to 69 atoms): 211 to 573 s each on 16 vCPUs (AMD EPYC).", "r²SCAN+rVV10 single point in our DFT code, with a search for lower electronic states, 5 runs (64 to 69 atoms): 906 to 1,385 s each on 16 vCPUs (AMD EPYC, Intel Xeon).", "r²SCAN+rVV10 relaxation of a molecule in our DFT code, with the learned potential PET-MAD choosing the steps (5 atoms): 17 s on 8 vCPUs (AMD EPYC).", "r²SCAN+rVV10 single point of a molecule in our DFT code, with a search for lower electronic states (5 atoms): 25 s on 8 vCPUs (AMD EPYC).", "r²SCAN+rVV10 search for saddles and their ends in our DFT code, with the learned potential PET-MAD choosing the steps (69 atoms): 35,654 s on 16 vCPUs (AMD EPYC).", "a run of our DFT code that needed more memory, 7 runs (69 atoms): 717 to 3,235 s each on 16 vCPUs (AMD EPYC, Intel Xeon).", "r²SCAN+rVV10 single point in our DFT code, with a search for lower electronic states, 6 runs (69 atoms): 388 to 968 s each on 32 vCPUs (AMD EPYC, AMD EPYC 9755).", "search for the lowest product with the learned potential PET-MAD and D3(BJ) (69 atoms): 230 s on 16 vCPUs (AMD EPYC).", "rev-vdW-DF2 single point in our DFT code, with a search for lower electronic states, 2 runs (64 to 69 atoms): 350 to 853 s each on 16 vCPUs (AMD EPYC, Intel Xeon).", "RPBE single point in our DFT code, with a search for lower electronic states, 2 runs (64 to 69 atoms): 494 to 518 s each on 16 vCPUs (AMD EPYC).", "rev-vdW-DF2 single point of a molecule in our DFT code, with a search for lower electronic states (5 atoms): 18 s on 8 vCPUs (AMD EPYC).", "RPBE single point of a molecule in our DFT code, with a search for lower electronic states (5 atoms): 9 s on 8 vCPUs (AMD EPYC).", "rev-vdW-DF2 single points on 3 structures in our DFT code, with a search for lower electronic states (69 atoms): 1,515 s on 32 vCPUs (Intel Xeon).", "RPBE single points on 3 structures in our DFT code, with a search for lower electronic states (69 atoms): 2,041 s on 16 vCPUs (Intel Xeon).", "r²SCAN+rVV10 force constants by finite differences in our DFT code, 4 runs (64 to 69 atoms): 266 to 3,904 s each on 16 vCPUs (AMD EPYC, Intel Xeon).", "r²SCAN+rVV10 force constants by finite differences in our DFT code (5 atoms): 70 s on 8 vCPUs (AMD EPYC)."]}